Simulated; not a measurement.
{"formula": "CuCl2", "space_group": "C2/m", "property": "relaxed structure and ground state", "method": {"name": "r²SCAN", "program": "VASP 6.6.1", "in_general": "The crystal is relaxed with density functional theory in VASP, a plane-wave PAW code, using r²SCAN, a meta-GGA functional, with spin. DFT starts from a learned potential's guess (PET-MAD or PET-OMat) where that lies near the starting structure, and from the starting structure too where the guess goes far. A few collinear magnetic orders are tried wherever a moment survives, and the relaxation keeps the starting symmetry unless such an order lowers it. All this is at 0 K, for perfectly ordered crystals, without zero-point energy, spin–orbit coupling, a Hubbard U or long-range dispersion forces. VASP gives the energies, forces and stresses, and our own optimiser moves the atoms and the cell, with the stress corrected for the finite cutoff."}, "structure": {"cell": {"a": 6.964, "b": 3.293, "c": 6.842, "beta": 119.36}, "sites": [["Cu", "2a", 0, 0, 0], ["Cl", "4i", 0.2775, 0, 0.7725]], "relaxed_in": "r²SCAN", "starting_structure": "a measured one from the Crystallography Open Database", "before_relaxation": {"space_group": "C2/m", "cell": {"a": 6.904, "b": 3.299, "c": 6.635, "beta": 119.5}, "sites": [["Cu", "2a", 0, 0, 0], ["Cl", "4i", 0.2754, 0, 0.7706]]}}, "values": {"volume_Å3_per_atom": 22.79, "density_g_per_cm3": 3.27, "formation_energy_eV_per_atom": -0.75, "cohesive_energy_eV_per_atom": 2.9, "band_gap_eV": 1.2, "least_direct_gap_eV": 1.26, "magnetic_order": "antiferromagnetic", "net_spin_moment_μB_per_formula_unit": 0.0, "largest_atomic_spin_moment_μB": 0.56}, "measured": ["Measured at an unlisted temperature: a = 6.904 Å, b = 3.299 Å, c = 6.635 Å and β = 119.50° (Burns and Hawthorne, American Mineralogist 78, 187, 1993; COD 9001506). The relaxed volume is 4.0% larger. In the measured cell, the relaxed fractional coordinates put every atom within 0.02 Å of its measured place."], "notes_on_the_results": {"notes": ["Relaxed CuCl₂: space group C2/m, 3 atoms in the primitive cell, 22.79 Å³ per atom, 3.27 g/cm³", "Neighbours: Cu has 6 Cl (4 at 2.27 and 2 at 3.02 Å). Cl has 3 Cu (2 at 2.27 and 1 at 3.02 Å, the nearest two 93° apart). The shortest Cu–Cu distance is 3.29 Å.", "The strongest bonds, judged by their lengths, form chains, and the shortest contact between those is Cu–Cl at 3.02 Å.", "Formation energy: −0.750 eV per atom, from fcc Cu (space group Fm-3m) and Cl₂ molecules.", "Cohesive energy: 2.90 eV per atom, from free atoms. The elements' own are Cu 3.89, Cl 1.28. These all leave out spin–orbit coupling, which usually lowers a free atom's energy more than a bound one's, and so would probably lower the crystal's cohesive energy by up to about 0.02 eV per atom.", "Magnetism: antiferromagnetic, with no net moment. Spins are opposed in half of the Cu–Cu pairs at 3.29 Å and in 1/4 at 3.85 Å. The spins form (110) layers 2.9 Å apart, two up and two down. The moments within atomic spheres, whose radii are about 0.4 of each atom's shortest bond and so grow with it, are Cu ±0.56; Cl ±0.16 and 0.00 μB.", "This is the lowest state found from ten collinear starts. On the structure relaxed from parallel spins, rougher runs with fewer k-points give the states these energies in meV per Cu, by the share of Cu–Cu pairs that are opposed: this order (half at 3.30 Å, 1/4 at 3.85 Å and 1/4 at 6.20 Å), −10.7; half at 3.30 Å, 1/4 at 3.85 Å and 3/4 at 6.20 Å, −10.6; half at 3.30 Å, 3/4 at 3.85 Å and 3/4 at 6.20 Å, −9.2; none at 3.30 Å, all at 3.85 Å and none at 6.20 Å, −2.2; parallel, 0; all at 3.30 Å, half at 3.85 Å and half at 6.20 Å, +14.4. With each relaxed and with the full k-points, this state lies 11.2 meV per Cu below parallel spins. The list leaves out further states, from −2.1 up.", "Band gap (r²SCAN): 1.20 eV, indirect. The least direct gap is 1.26 eV. That is in the zone of the magnetic cell, which is 4 times as large as the crystal's primitive cell and folds its bands."]}, "run_times": {"this_calculation": ["VASP, r²SCAN single point, 14 runs: from 18 s (3 atoms, 128 k-points, light settings) to 2.3 min (3 atoms, 400 k-points, spin-polarised) on 4 vCPUs (AMD EPYC), summing to 16 min.", "VASP, r²SCAN single point, 3 runs (12 atoms, 48 k-points, spin-polarised, light settings): 1.8 to 2.4 min each on 16 vCPUs, summing to 6.2 min.", "The learned potential PET-OMat, finite-difference Hessian to precondition DFT's relaxation, 5 runs: from 5 s (3 atoms) to 6 s (12 atoms) on 4 vCPUs (AMD EPYC), summing to 26 s.", "VASP, r²SCAN relaxation, 4 runs (spin-polarised): from 95 s (3 atoms, 144 k-points, 5 steps) to 5.0 min (6 atoms, 288 k-points, 4 steps) on 16 vCPUs (AMD EPYC), summing to 12 min.", "VASP, r²SCAN relaxation (12 atoms, 144 k-points, spin-polarised, 7 steps): 17 min on 32 vCPUs (AMD EPYC).", "VASP, r²SCAN single point with band energies (12 atoms, 144 k-points, bands at 248 k-points, spin-polarised): 7.0 min on 32 vCPUs (AMD EPYC).", "Together these used 19 vCPU-hours."]}}